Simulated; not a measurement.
{"formula": "NaMnCrF6", "space_group": "P321", "property": "phonon spectrum", "method": {"name": "harmonic phonons by finite displacements in r²SCAN+U", "program": "The DFT code for the forces and phonopy 4.13 for the interpolation, with our own scripts for the force constants and sums", "known_error": "In our tests of r²SCAN on magnetic insulators, mostly with a U, the highest optical frequency at Γ, without any longitudinal shift, was typically 1% from the measured one and at worst 35% (17 crystals), and the entropy, which lacks the spins' part, up to 22% too low (4)."}, "notes": ["The force constants are from frozen waves at 4 distinct wavevectors, on a superlattice that is at least 9 Å across.", "The LO–TO splitting is from Born charges and ε∞ found by perturbation theory with PBEsol+U, on the crystal as relaxed in PBEsol+U, with a U of 2.8 eV on Cr and 3.9 eV on Mn, so the longitudinal modes and the highest frequency are less sure than the rest.", "The optical frequencies at Γ are without the shift of the longitudinal modes.", "On a superlattice under 10 Å across the displacements may be off by 5% or more, since it has few of the long waves on which they rest.", "The sums over the modes are given whether or not the crystal survives to each temperature, and leave out anharmonicity, thermal expansion and the spins' part.", "The forces are those of its calculated ferrimagnetic order at 0 K.", "An instability between the calculated wavevectors could be missed, as could a weak one to a uniform strain.", "The Debye temperature is that of a Debye spectrum with the same mean frequency, and can lie far from the usual one, which rests on the sound waves.", "The dispersion's lines are in the reciprocal axes of the conventional cell, and run from Γ up to the wave that doubles the primitive cell. A point with * is interpolated, which is least sure for the lowest branches, and can make a real mode imaginary. At ζ = 0 the longitudinal modes have their shift for that direction. On a superlattice under 10 Å across, a low mode with * can be off by half or more, as one was in our test of HfVGe.", "The remaining notes are on the crystal's structure and ground state.", "In our tests on five chlorides and bromides, the gap in r²SCAN with a U was up to 1.5 eV too narrow. We have tested no fluoride, whose gap may be several eV too narrow.", "r²SCAN+U can choose the wrong magnetic order, or give one to a crystal that really has none."], "caution": "The crystal's structure or ground state is in some doubt; see the notes after the results.", "structure": {"cell": {"a": 8.988, "c": 4.983}, "sites": [["Na", "3e", 0.3699, 0, 0], ["Mn", "3f", 0.7014, 0, 0.5], ["Cr", "1a", 0, 0, 0], ["Cr", "2d", "1/3", "2/3", 0.4976], ["F", "6g", 0.097, 0.2011, 0.2214], ["F", "6g", 0.1305, 0.5911, 0.2858], ["F", "6g", 0.2248, 0.4595, 0.708]], "relaxed_in": "r²SCAN+U (U = 1.7 eV on Mn and 1 eV on Cr)", "starting_structure": "a measured one from the Crystallography Open Database"}, "values": {"has_imaginary_modes": false, "highest_frequency_cm-1": 601, "optical_frequencies_at_gamma_cm-1": [69, 76, 84, 84, 99, 99, 108, 114, 114, 124, 125, 131, 131, 142, 142, 155, 159, 159, 185, 185, 192, 194, 196, 196, 201, 201, 211, 211, 213, 217, 217, 222, 234, 237, 237, 247, 247, 251, 256, 258, 258, 262, 280, 287, 287, 293, 293, 296, 313, 313, 314, 317, 354, 354, 368, 368, 383, 387, 387, 397, 437, 437, 443, 443, 459, 459, 500, 501, 511, 511, 517, 527, 537, 554, 554, 558, 575, 575], "highest_longitudinal_frequency_at_gamma_cm-1": 601, "frequencies_at_zone_boundary_cm-1": {"M": [46, 55, 56, 62, 66, 77, 93, 95, 100, 100, 109, 117, 125, 138, 138, 144, 145, 146, 155, 161, 165, 172, 173, 176, 179, 185, 190, 201, 203, 207, 215, 216, 219, 229, 230, 233, 234, 242, 245, 247, 249, 258, 259, 270, 270, 278, 280, 289, 291, 298, 305, 308, 310, 318, 320, 356, 358, 365, 374, 386, 395, 397, 407, 440, 441, 444, 446, 460, 461, 502, 506, 510, 522, 523, 525, 530, 533, 558, 591, 595, 597], "L": [62, 66, 68, 76, 81, 89, 93, 97, 99, 109, 111, 118, 124, 125, 133, 135, 142, 150, 151, 159, 160, 165, 180, 182, 185, 186, 192, 197, 198, 203, 203, 213, 216, 220, 220, 224, 237, 239, 244, 250, 256, 256, 258, 261, 275, 287, 289, 292, 300, 300, 309, 311, 312, 323, 324, 358, 361, 363, 369, 371, 382, 384, 388, 440, 442, 450, 453, 471, 477, 510, 517, 518, 522, 524, 530, 530, 540, 544, 557, 558, 577], "A": [73, 73, 84, 84, 86, 91, 93, 93, 97, 106, 106, 111, 132, 132, 138, 138, 142, 145, 145, 150, 162, 163, 163, 182, 183, 183, 189, 198, 198, 204, 204, 207, 210, 216, 224, 224, 238, 243, 249, 249, 261, 261, 265, 265, 280, 280, 287, 294, 306, 306, 306, 311, 311, 315, 332, 355, 355, 363, 368, 368, 377, 386, 386, 440, 440, 451, 451, 471, 471, 516, 521, 521, 524, 524, 525, 528, 543, 543, 549, 571, 577]}, "dispersion_cm-1": {"(ζ, 0, 0)": {"ζ = 0": [0, 0, 0, 69, 76, 84, 84, 99, 101, 108, 114, 116, 124, 125, 131, 131, 142, 145, 155, 159, 159, 185, 185, 192, 194, 196, 196, 201, 207, 211, 213, 217, 217, 222, 222, 234, 237, 237, 247, 247, 251, 256, 258, 262, 266, 280, 287, 289, 293, 296, 304, 313, 313, 314, 317, 354, 361, 368, 371, 383, 387, 397, 403, 437, 438, 443, 444, 459, 460, 500, 501, 511, 517, 527, 537, 554, 554, 558, 574, 575, 601], "ζ = 1/4*": [27, 29, 54, 68, 72, 78, 80, 100, 100, 104, 110, 111, 127, 132, 137, 140, 144, 148, 154, 158, 165, 175, 179, 183, 185, 193, 195, 200, 205, 210, 210, 216, 222, 224, 228, 229, 236, 240, 246, 248, 251, 254, 259, 269, 271, 279, 283, 286, 291, 298, 305, 309, 312, 317, 318, 355, 360, 365, 372, 387, 390, 397, 405, 438, 440, 443, 445, 460, 461, 502, 502, 514, 515, 528, 535, 538, 539, 558, 585, 586, 600], "ζ = 1/2": [46, 55, 56, 62, 66, 77, 93, 95, 100, 100, 109, 117, 125, 138, 138, 144, 145, 146, 155, 161, 165, 172, 173, 176, 179, 185, 190, 201, 203, 207, 215, 216, 219, 229, 230, 233, 234, 242, 245, 247, 249, 258, 259, 270, 270, 278, 280, 289, 291, 298, 305, 308, 310, 318, 320, 356, 358, 365, 374, 386, 395, 397, 407, 440, 441, 444, 446, 460, 461, 502, 506, 510, 522, 523, 525, 530, 533, 558, 591, 595, 597]}, "(ζ, ζ, 0)": {"ζ = 0": [0, 0, 0, 69, 76, 84, 84, 99, 101, 108, 114, 116, 124, 125, 131, 131, 142, 145, 155, 159, 159, 185, 185, 192, 194, 196, 196, 201, 207, 211, 213, 217, 217, 222, 222, 234, 237, 237, 247, 247, 251, 256, 258, 262, 266, 280, 287, 289, 293, 296, 304, 313, 313, 314, 317, 354, 361, 368, 371, 383, 387, 397, 403, 437, 438, 443, 444, 459, 460, 500, 501, 511, 517, 527, 537, 554, 554, 558, 574, 575, 601], "ζ = 1/3*": [52, 55, 55, 61, 69, 69, 95, 98, 98, 110, 112, 112, 135, 138, 138, 143, 143, 144, 156, 156, 163, 166, 166, 175, 181, 181, 197, 200, 200, 210, 216, 220, 220, 225, 225, 238, 238, 243, 245, 245, 245, 262, 263, 263, 269, 278, 278, 289, 292, 302, 302, 310, 310, 318, 320, 359, 359, 359, 380, 380, 398, 398, 407, 441, 443, 443, 446, 461, 461, 505, 505, 509, 521, 521, 522, 532, 532, 557, 594, 596, 596], "ζ = 1/2": [46, 55, 56, 62, 66, 77, 93, 95, 100, 100, 109, 117, 125, 138, 138, 144, 145, 146, 155, 161, 165, 172, 173, 176, 179, 185, 190, 201, 203, 207, 215, 216, 219, 229, 230, 233, 234, 242, 245, 247, 249, 258, 259, 270, 270, 278, 280, 289, 291, 298, 305, 308, 310, 318, 320, 356, 358, 365, 374, 386, 395, 397, 407, 440, 441, 444, 446, 460, 461, 502, 506, 510, 522, 523, 525, 530, 533, 558, 591, 595, 597]}, "(0, 0, ζ)": {"ζ = 0": [0, 0, 0, 69, 76, 84, 84, 99, 99, 114, 114, 122, 124, 131, 131, 133, 142, 142, 158, 159, 159, 185, 185, 192, 194, 196, 196, 201, 201, 211, 211, 213, 217, 217, 222, 234, 237, 237, 247, 247, 253, 256, 258, 258, 268, 283, 287, 287, 293, 293, 296, 313, 313, 314, 333, 354, 354, 368, 368, 383, 387, 387, 397, 437, 437, 443, 443, 459, 459, 501, 511, 511, 517, 527, 532, 554, 554, 558, 575, 575, 596], "ζ = 1/4*": [44, 45, 65, 81, 83, 83, 83, 95, 103, 106, 116, 120, 123, 131, 132, 138, 143, 146, 153, 157, 159, 168, 175, 180, 188, 191, 192, 195, 200, 202, 210, 212, 215, 223, 225, 234, 241, 243, 246, 247, 255, 256, 261, 261, 275, 276, 285, 294, 301, 302, 303, 309, 310, 314, 334, 353, 358, 366, 368, 373, 383, 386, 390, 437, 439, 446, 449, 457, 473, 509, 511, 512, 525, 528, 539, 541, 545, 557, 559, 561, 591], "ζ = 1/2": [73, 73, 84, 84, 86, 91, 93, 93, 97, 106, 106, 111, 132, 132, 138, 138, 142, 145, 145, 150, 162, 163, 163, 182, 183, 183, 189, 198, 198, 204, 204, 207, 210, 216, 224, 224, 238, 243, 249, 249, 261, 261, 265, 265, 280, 280, 287, 294, 306, 306, 306, 311, 311, 315, 332, 355, 355, 363, 368, 368, 377, 386, 386, 440, 440, 451, 451, 471, 471, 516, 521, 521, 524, 524, 525, 528, 543, 543, 549, 571, 577]}}, "density_of_states": {"bin_width_cm-1": 40, "percent_of_modes": [0, 6, 8, 10, 10, 11, 10, 11, 3, 7, 2, 6, 4, 7, 3]}, "mean_frequency_cm-1": 281, "mean_frequency_by_element_cm-1": {"Na": 199, "Mn": 199, "Cr": 340, "F": 299}, "debye_temperature_of_the_mean_frequency_K": 540, "widest_gap_cm-1": 30, "branch_groups": [{"branches": 55, "range_cm-1": [0, 334], "kinetic_energy_percent": {"F": 61, "Na": 16, "Mn": 15}}, {"branches": 8, "range_cm-1": [353, 407], "kinetic_energy_percent": {"F": 83}}, {"branches": 6, "range_cm-1": [437, 481], "kinetic_energy_percent": {"F": 97}}, {"branches": 12, "range_cm-1": [500, 601], "kinetic_energy_percent": {"F": 66, "Cr": 32}}], "zero_point_energy_meV_per_atom": 52.3, "vibrational_free_energy_meV_per_atom": {"50 K": 52, "100 K": 50, "200 K": 38, "298 K": 18, "600 K": -83, "1000 K": -274}, "vibrational_entropy_J_per_K_mol_atoms": {"50 K": 1.7, "100 K": 6.3, "200 K": 15.9, "298 K": 23.7, "600 K": 39.5, "1000 K": 51.9}, "isochoric_heat_capacity_J_per_K_mol_atoms": {"50 K": 3.7, "100 K": 10.0, "200 K": 17.6, "298 K": 20.9, "600 K": 23.8, "1000 K": 24.5}, "isochoric_specific_heat_at_298_K_J_per_g_K": 0.772, "mean_on_site_force_constant_N_per_m": {"Na": 58, "Mn": 163, "Cr": 468, "F": 125}, "rms_displacement_along_one_axis_at_298_K_Å": {"Na": 0.116, "Mn": 0.1, "Cr": 0.094, "F": 0.123}, "rms_displacement_along_one_axis_at_0_K_Å": {"Na": 0.064, "Mn": 0.046, "Cr": 0.042, "F": 0.065}, "rms_displacement_by_axis_at_298_K_Å": {"Na": {"c": 0.112, "perpendicular to c": 0.119}, "Mn": {"c": 0.108, "perpendicular to c": 0.096}, "Cr": {"c": 0.103, "perpendicular to c": 0.089}, "F": {"c": 0.13, "perpendicular to c": 0.12}}}, "ground_state": {"method": "r²SCAN+U", "program": "dft", "energy_above_hull_meV_per_atom": 0, "magnetic_order": "ferrimagnetic", "kind_of_order_is_decided_in_this_method": false}, "notes_on_the_results": {"notes": ["The zone's boundary is listed only where a wave doubles the cell. The softest mode there has 54% of its kinetic energy on F, 22% on Mn and 19% on Cr, and moves the atoms mostly along c. F moves furthest.", "The remaining notes are on the crystal's structure and ground state.", "The magnetic order is undecided, since the lowest states are too close to rank with confidence.", "The gap depends on the order: in r²SCAN+U and on the same k-points, another state, with opposed spins and no net moment, has a gap that is 0.10 eV wider."]}, "run_times": {"this_property": ["r²SCAN+U single point, 128 runs (spin-polarised): from 25 s (27 atoms, 72 k-points) to 1.9 min (54 atoms, 36 k-points) on 16 vCPUs (AMD EPYC), summing to 2.5 h.", "PBEsol+U single point (27 atoms, 36 k-points, spin-polarised): 32 s on 4 vCPUs (AMD EPYC).", "PBEsol+U single point (27 atoms, 128 k-points, spin-polarised): 21 s on 16 vCPUs (AMD EPYC).", "PBEsol+U relaxation (27 atoms, 36 k-points, spin-polarised, 5 steps): 19 s on 16 vCPUs (AMD EPYC).", "PBEsol+U single point with band energies, 2 runs (27 atoms, 128 k-points, spin-polarised): 33 s (bands at 41 k-points) and 47 s (bands at 54 k-points) on 16 vCPUs (AMD EPYC).", "PBEsol+U DFPT permittivity and Born charges with their ground state (27 atoms, 36 k-points, further k-points of its own for the field's response, spin-polarised): 34 s on 16 vCPUs (AMD EPYC).", "phonopy, phonon spectrum and thermal properties from given force constants (27 atoms): 8 s on 4 vCPUs (AMD EPYC).", "phonopy, phonon density of states from given force constants (27 atoms): 4 s on 4 vCPUs (AMD EPYC).", "phonopy, phonon dispersion from given force constants (27 atoms): 2 s on 4 vCPUs (AMD EPYC).", "Together these used 41 vCPU-hours."]}}